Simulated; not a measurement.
{"material": "amorphous P₀.₇Y₀.₃O₂.₂ on GaN", "family": "amorphous insulators on GaN and silicon carbide", "design": {"channel": "GaN", "host": "P", "guest": "Y", "share": 0.3, "nitrogen": 0}, "what": "one cell of amorphous P₀.₇Y₀.₃O₂.₂", "formula": "Y10O75P24", "method": "Quenched from the melt with the learned potential PET-MAD, which also gave the vibrations, and relaxed with its cell in r²SCAN (our DFT code). The gap with vibrations is from one snapshot, so its difference from the gap at rest is noisy. A gap is at Γ. It passes over one filled level for every 20 anions, and up to as many empty ones that are spread over fewer than ten atoms. The optical permittivity is from r²SCAN in VASP.", "check_against_measurements": {"summary": "Barriers for holes were compared with 18 photoemission values from three groups, mostly of simple oxides on GaN. A change of insulator within one group's values was 0.63 eV off, against 1.03 eV for predicting no change, but among the metal oxides alone it was hardly better than predicting no change. Barriers for electrons failed the same check (1.6 eV off, no better than no change), and oxynitrides, the interface's own dipole and the other properties are unchecked.", "properties": {"barrier for holes": {"bar": "missed, with an error in a change of 0.63 eV, where 0.5 was allowed and predicting no change gives 1.03", "least_change_taken_as_resolved": "0.65 eV"}}, "failed": {"barrier for electrons": "an error in a change of 1.63 eV, against a bar of 0.50 and 1.60 for predicting no change"}}, "known_limit": "Against 12 measured cases on GaN and SiC, ten of this method's conduction edges were within about 0.8 eV, as often high as low. MgO's was about 3 eV too low, and that of an oxide of Al and Ti 1.5 eV too high. So a change in the barrier for electrons between insulators was no better than predicting none.", "caveats": ["By our own rule, a cell is partly crystallised if its cations' strongest Bragg peak is over half a perfect crystal's. Glassy ones have 0.15 to 0.4 of it, and some lie between.", "The hybrid's gaps of these glasses can miss those of real films by about 2 eV either way. Silica's is 9.9 eV against a measured 8.9 (Afanas'ev and Stesmans, 2000), and MgO's barriers on GaN are 2.3 eV for holes and 0.1 for electrons, against a measured 1.2 and 2.8 (Supardan and colleagues, 2019)."], "quench_ps": 13.8, "partly_crystallised": false, "density_g_cm3": 2.593, "optical_permittivity_zz": 2.257, "gap_ev": {"r2scan": 6.395, "hse06": 7.606, "dielectric_dependent_pbe0": 9.452, "dielectric_dependent_pbe0_with_vibrations": 9.173}, "cations": {"P": {"anions_around": 4.0, "median_bond_angstrom": 1.518}, "Y": {"anions_around": 5.9, "median_bond_angstrom": 2.246}}, "largest_force_left_ev_angstrom": 0.043, "structure_from_learned_potential": {"lattice_angstrom": [[12.152, 0.0, 0.0], [0.0, 12.152, 0.0], [0.0, 0.0, 12.152]], "sites_fractional": [["Y", 0.6679, 0.2404, 0.4568], ["O", 0.066, 0.8229, 0.2542], ["O", 0.9633, 0.3902, 0.8259], ["Y", 0.9886, 0.559, 0.5023], ["P", 0.3109, 0.0898, 0.0928], ["O", 0.162, 0.661, 0.5476], ["O", 0.6882, 0.0294, 0.1375], ["P", 0.1356, 0.3703, 0.1539], ["P", 0.3388, 0.3286, 0.0521], ["O", 0.1226, 0.9632, 0.8586], ["P", 0.1619, 0.7404, 0.6433], ["O", 0.5625, 0.8858, 0.6128], ["O", 0.5843, 0.1384, 0.7276], ["P", 0.1511, 0.3308, 0.5477], ["P", 0.4519, 0.1413, 0.7497], ["P", 0.6585, 0.1001, 0.8294], ["O", 0.761, 0.7687, 0.7091], ["O", 0.2179, 0.5011, 0.7728], ["P", 0.1783, 0.6004, 0.8318], ["O", 0.7121, 0.5856, 0.6328], ["O", 0.6587, 0.9776, 0.836], ["O", 0.9083, 0.6706, 0.6236], ["O", 0.0701, 0.096, 0.9985], ["Y", 0.5882, 0.8182, 0.7853], ["O", 0.9971, 0.8081, 0.4455], ["O", 0.1222, 0.2711, 0.2267], ["P", 0.7806, 0.7667, 0.9867], ["O", 0.4569, 0.9921, 0.4672], ["O", 0.1009, 0.5889, 0.9264], ["O", 0.4596, 0.6712, 0.7434], ["O", 0.779, 0.1696, 0.5826], ["O", 0.6861, 0.0664, 0.3857], ["O", 0.5771, 0.4714, 0.2747], ["O", 0.9164, 0.4216, 0.6218], ["Y", 0.9366, 0.5179, 0.9605], ["O", 0.5018, 0.1922, 0.5024], ["O", 0.8126, 0.5381, 0.4606], ["O", 0.2851, 0.7651, 0.6775], ["O", 0.1192, 0.4378, 0.4933], ["P", 0.771, 0.9407, 0.1579], ["O", 0.4333, 0.7896, 0.4798], ["O", 0.0956, 0.8432, 0.6377], ["O", 0.7407, 0.8284, 0.1002], ["O", 0.1128, 0.6769, 0.7478], ["P", 0.1596, 0.0692, 0.9136], ["O", 0.3092, 0.1244, 0.4544], ["O", 0.4037, 0.8427, 0.8331], ["O", 0.8362, 0.59, 0.8018], ["O", 0.6062, 0.8735, 0.4078], ["P", 0.1338, 0.7503, 0.1705], ["O", 0.8389, 0.6622, 0.0198], ["O", 0.6137, 0.5827, 0.4493], ["P", 0.807, 0.6512, 0.6993], ["O", 0.889, 0.9686, 0.1346], ["O", 0.2663, 0.3935, 0.1407], ["Y", 0.3234, 0.6859, 0.3837], ["O", 0.318, 0.377, 0.9417], ["O", 0.1384, 0.8155, 0.0663], ["O", 0.433, 0.0795, 0.1031], ["O", 0.2487, 0.0624, 0.1963], ["O", 0.4937, 0.6608, 0.2974], ["O", 0.2641, 0.0275, 0.9905], ["P", 0.9676, 0.3522, 0.7089], ["O", 0.9332, 0.2264, 0.7069], ["O", 0.2048, 0.8287, 0.4056], ["O", 0.281, 0.6759, 0.8637], ["O", 0.6736, 0.749, 0.9263], ["O", 0.2791, 0.2127, 0.0584], ["P", 0.6506, 0.3605, 0.2527], ["P", 0.4148, 0.1071, 0.5141], ["P", 0.0881, 0.8631, 0.3802], ["Y", 0.007, 0.9251, 0.0001], ["O", 0.7439, 0.3596, 0.3348], ["O", 0.4276, 0.0749, 0.8466], ["P", 0.5216, 0.5559, 0.357], ["Y", 0.5833, 0.183, 0.1042], ["O", 0.4546, 0.3179, 0.0886], ["P", 0.5133, 0.88, 0.5006], ["O", 0.9026, 0.0271, 0.6747], ["P", 0.0056, 0.5532, 0.2162], ["O", 0.8609, 0.8461, 0.931], ["O", 0.267, 0.3217, 0.5893], ["O", 0.1946, 0.1638, 0.8414], ["P", 0.7147, 0.9478, 0.395], ["O", 0.0733, 0.9875, 0.3775], ["O", 0.0508, 0.6522, 0.142], ["P", 0.3639, 0.7388, 0.7815], ["O", 0.4174, 0.5171, 0.4129], ["O", 0.1097, 0.4751, 0.2305], ["O", 0.919, 0.5002, 0.1483], ["O", 0.776, 0.142, 0.7898], ["O", 0.236, 0.7031, 0.2206], ["O", 0.1043, 0.2332, 0.4866], ["O", 0.6362, 0.1647, 0.9312], ["Y", 0.9139, 0.8608, 0.6015], ["O", 0.4226, 0.2609, 0.7442], ["O", 0.7905, 0.9154, 0.4857], ["O", 0.0763, 0.3807, 0.0475], ["P", 0.8454, 0.1359, 0.6796], ["Y", 0.259, 0.3219, 0.7785], ["P", 0.7063, 0.5187, 0.5184], ["O", 0.9847, 0.5976, 0.3281], ["O", 0.6776, 0.3499, 0.1325], ["O", 0.666, 0.4052, 0.543], ["O", 0.7632, 0.9014, 0.284], ["O", 0.5776, 0.2603, 0.2846], ["O", 0.3989, 0.0823, 0.6411], ["O", 0.0927, 0.3338, 0.6742], ["Y", 0.1667, 0.1356, 0.3437]]}, "structure_after_r2scan": {"lattice_angstrom": [[12.19, 0.317, -0.094], [0.317, 12.237, -0.098], [-0.094, -0.098, 12.168]], "sites_fractional": [["Y", 0.6746, 0.2454, 0.4485], ["O", 0.0666, 0.8193, 0.2655], ["O", 0.9735, 0.3931, 0.8305], ["Y", 0.994, 0.5556, 0.5131], ["P", 0.3154, 0.0952, 0.0854], ["O", 0.1374, 0.6558, 0.5823], ["O", 0.6908, 0.0387, 0.1384], ["P", 0.126, 0.3723, 0.1604], ["P", 0.3302, 0.3338, 0.0553], ["O", 0.1187, 0.9676, 0.8609], ["P", 0.1448, 0.7378, 0.6743], ["O", 0.5627, 0.8917, 0.6011], ["O", 0.5723, 0.1365, 0.7209], ["P", 0.1559, 0.3187, 0.5549], ["P", 0.4477, 0.1032, 0.7381], ["P", 0.6572, 0.1023, 0.8191], ["O", 0.7471, 0.7697, 0.708], ["O", 0.195, 0.489, 0.7701], ["P", 0.1769, 0.5856, 0.8449], ["O", 0.7131, 0.586, 0.6272], ["O", 0.6788, 0.9817, 0.8162], ["O", 0.9014, 0.6731, 0.6251], ["O", 0.0678, 0.0912, 0.0127], ["Y", 0.5679, 0.8366, 0.784], ["O", 0.0001, 0.8279, 0.4582], ["O", 0.121, 0.2716, 0.2278], ["P", 0.7763, 0.7756, 0.9797], ["O", 0.4675, 0.005, 0.4502], ["O", 0.1118, 0.5725, 0.9465], ["O", 0.457, 0.6748, 0.733], ["O", 0.7859, 0.1781, 0.577], ["O", 0.6843, 0.0719, 0.379], ["O", 0.6037, 0.478, 0.2618], ["O", 0.92, 0.423, 0.6277], ["Y", 0.9386, 0.5211, 0.9672], ["O", 0.5114, 0.201, 0.4988], ["O", 0.8221, 0.5297, 0.4603], ["O", 0.2684, 0.7621, 0.7035], ["O", 0.1242, 0.4274, 0.5042], ["P", 0.7746, 0.9465, 0.1551], ["O", 0.4401, 0.8056, 0.4573], ["O", 0.0756, 0.8414, 0.6687], ["O", 0.7412, 0.8383, 0.0958], ["O", 0.107, 0.6811, 0.7843], ["P", 0.1501, 0.0715, 0.9202], ["O", 0.3245, 0.1471, 0.4273], ["O", 0.394, 0.8121, 0.8693], ["O", 0.8332, 0.5924, 0.8], ["O", 0.6159, 0.8787, 0.3978], ["P", 0.1283, 0.7493, 0.1745], ["O", 0.8348, 0.669, 0.0126], ["O", 0.6268, 0.5905, 0.4383], ["P", 0.8008, 0.6542, 0.6989], ["O", 0.8908, 0.9701, 0.1299], ["O", 0.2541, 0.3966, 0.1437], ["Y", 0.3454, 0.693, 0.3608], ["O", 0.3074, 0.3834, 0.9456], ["O", 0.1238, 0.8135, 0.0709], ["O", 0.4381, 0.0846, 0.0884], ["O", 0.2601, 0.0657, 0.1892], ["O", 0.5144, 0.6675, 0.28], ["O", 0.2682, 0.036, 0.9813], ["P", 0.9701, 0.3515, 0.7144], ["O", 0.926, 0.232, 0.7175], ["O", 0.2051, 0.801, 0.4185], ["O", 0.2922, 0.6384, 0.8665], ["O", 0.6674, 0.7671, 0.9213], ["O", 0.2766, 0.2184, 0.0558], ["P", 0.6656, 0.3582, 0.2428], ["P", 0.424, 0.121, 0.4958], ["P", 0.0958, 0.8591, 0.391], ["Y", 0.0022, 0.9248, 0.9915], ["O", 0.7603, 0.3471, 0.3237], ["O", 0.4515, 0.9937, 0.7876], ["P", 0.5428, 0.5635, 0.3404], ["Y", 0.5827, 0.1876, 0.0992], ["O", 0.4462, 0.3226, 0.0934], ["P", 0.5203, 0.8896, 0.486], ["O", 0.8963, 0.033, 0.6851], ["P", 0.9987, 0.5622, 0.2275], ["O", 0.8573, 0.8489, 0.9256], ["O", 0.2699, 0.3061, 0.604], ["O", 0.167, 0.1688, 0.8498], ["P", 0.7189, 0.9542, 0.3898], ["O", 0.1031, 0.9821, 0.3813], ["O", 0.0486, 0.6525, 0.1513], ["P", 0.3602, 0.7221, 0.795], ["O", 0.4375, 0.5267, 0.3895], ["O", 0.0985, 0.4736, 0.2418], ["O", 0.9098, 0.5176, 0.1584], ["O", 0.7614, 0.1632, 0.7822], ["O", 0.2385, 0.7032, 0.2127], ["O", 0.1147, 0.2247, 0.4871], ["O", 0.6217, 0.1574, 0.9238], ["Y", 0.9025, 0.8629, 0.6108], ["O", 0.3922, 0.1974, 0.7974], ["O", 0.7922, 0.9255, 0.4848], ["O", 0.0612, 0.3832, 0.0565], ["P", 0.8425, 0.1452, 0.6814], ["Y", 0.2484, 0.3096, 0.7896], ["P", 0.7139, 0.5206, 0.513], ["O", 0.9846, 0.6092, 0.34], ["O", 0.6864, 0.3411, 0.1222], ["O", 0.6689, 0.4109, 0.5307], ["O", 0.7732, 0.908, 0.2807], ["O", 0.5845, 0.2713, 0.2772], ["O", 0.3934, 0.0947, 0.6183], ["O", 0.091, 0.3161, 0.6762], ["Y", 0.1704, 0.134, 0.3369]]}, "run_times": ["r²SCAN and HSE06 on the channel's crystal in our DFT code (4 atoms): 11 s on 16 vCPUs (Intel Xeon).", "melt, quench and vibrations of the glass with PET-MAD, 6 runs (109 atoms): 1,951 to 2,861 s each on 4 vCPUs (AMD EPYC).", "r²SCAN relaxation of the glass in our DFT code, 6 runs (109 atoms): 300 to 1,127 s each on 16 vCPUs (AMD EPYC, Intel Xeon).", "levels of the glass in our DFT code, once with HSE06 and twice with dielectric-dependent PBE0, 6 runs (109 atoms): 216 to 643 s each on 16 vCPUs (AMD EPYC, Intel Xeon).", "melt and quench of the insulator on the channel with PET-MAD, 10 runs (292 atoms): 1,308 to 1,960 s each on 16 vCPUs (AMD EPYC).", "r²SCAN relaxation of the stack in our DFT code, 10 runs (382 atoms): 491 to 900 s each on 16 vCPUs (AMD EPYC, Intel Xeon)."]}